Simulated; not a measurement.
{"formula": "Ba3WO6", "space_group": "R-3", "property": "surface energy and band edges", "of": {"face": "(2 1 -3 4)", "termination": "Ba, with Ba2O6 at 0.26 Å beneath it as cut"}, "method": {"name": "r²SCAN on a slab, with HSE06 for the band edges that are marked so", "program": "dft", "known_error": "In our tests on ten faces, ionisation energies were on average 0.4 eV off in HSE06 and 0.8 in r²SCAN, and up to 1.1 and 1.7 too low (MgO), and seven faces' affinities 0.3 and 0.4 eV off on average, and up to 0.9 and 1.2; the surface energy is untested."}, "notes": ["The band edges are the crystal's own, and leave out the face's states in the gap.", "The cut breaks 9.7 Ba–O (2.63 to 2.75 Å) and 2.4 W–O (1.94 to 1.95 Å) bonds per nm², for the two new faces together.", "The slab is bare and stoichiometric. A learned potential (PET-OMat) chose its cut and starting positions, from which r²SCAN relaxed it, with its middle held. A reconstruction may have been missed.", "The values leave out spin–orbit coupling.", "The remaining notes are on the crystal's structure and ground state.", "In a wide-gap oxide of Ti, V, Nb, Ta, Mo or W, the gap in r²SCAN is typically 0 to 15% below the measured edge of absorption, by our tests."], "caution": "Some of these results are doubtful; see the notes after them.", "structure": {"cell": {"a": 10.314, "c": 12.033}, "sites": [["Ba", "18f", 0.0392, 0.269, 0.2076], ["W", "3a", 0, 0, 0], ["W", "3b", 0, 0, 0.5], ["O", "18f", 0.0245, 0.1633, 0.9059], ["O", "18f", 0.0229, 0.1674, 0.4105]], "relaxed_in": "r²SCAN", "starting_structure": "a calculated one from the Alexandria database", "slab": {"atoms": 160, "thickness_A": 18.0, "surface_cell": {"a": 7.18, "b": 22.92, "gamma": 88.9}}}, "values": {"surface_energy_J_per_m2": 0.57, "ionisation_energy_eV": 4.34, "electron_affinity_eV": 0.9, "ionisation_energy_hse06_eV": 5.03, "electron_affinity_hse06_eV": 0.57, "gap_at_face_eV": 3.23, "filled_surface_states_above_valence_top_eV": 0.21, "tensile_surface_stress_averaged_over_directions_N_per_m": 0.1, "outer_atoms_move_out_from_slab_middle_A": {"Ba": -0.09}}, "ground_state": {"method": "r²SCAN", "program": "dft", "energy_above_hull_meV_per_atom": 66, "magnetic_order": "none"}, "notes_on_the_results": {"notes": ["Relaxing moves O atoms by up to 1.8 Å, so the values are of a face that has rearranged, and may no longer end as it was cut.", "The remaining notes are on the crystal's structure and ground state.", "The crystal lies 66 meV per atom above another structure of this formula, one built by analogy with a form of Sr₃WO₆, in space group P1."]}, "run_times": {"this_property": ["The learned potential PET-OMat, first guess at the structure, which DFT may not use (20 atoms): 13 s on 4 vCPUs (AMD EPYC).", "The learned potential PET-OMat, screening and relaxations of candidate slabs, 5 runs: from 2.9 min (at most 128 atoms, 1 face) to 15 min (at most 128 atoms, 13 faces) on 16 vCPUs, summing to 32 min.", "r²SCAN relaxation in a fixed cell, 6 runs (cell with vacuum): from 30 s (40 atoms, 6 k-points, 8 steps) to 3.9 min (100 atoms, 3 k-points, 12 steps) on 16 vCPUs, summing to 8.8 min.", "r²SCAN single point, 15 runs: from 11 s (40 atoms, 24 k-points) to 8.5 min (120 atoms, 32 k-points, cell with vacuum) on 16 vCPUs, summing to 21 min.", "r²SCAN single point, 4 runs (20 atoms): from 12 s (30 k-points) to 26 s (45 k-points) on 4 vCPUs, summing to 66 s.", "r²SCAN single point with band energies, 3 runs (cell with vacuum): from 77 s (60 atoms, 9 k-points, bands at 17 k-points) to 2.7 min (160 atoms, 3 k-points, bands at 11 k-points) on 16 vCPUs, summing to 5.9 min.", "r²SCAN single point with band energies (20 atoms, 3×3×3 k-mesh, bands at 1 k-point): 8 s on 4 vCPUs (AMD EPYC).", "HSE06 single point with band energies (20 atoms, 3×3×3 k-mesh, bands at 2 k-points): 27 s on 16 vCPUs (AMD EPYC).", "HSE06 single point, 2 runs (cell with vacuum): 1.8 min (60 atoms, 4 k-points) and 2.3 min (100 atoms, 2 k-points) on 16 vCPUs.", "Together these used 19 vCPU-hours.", "These runs were for 5 cuts of its faces together."]}}